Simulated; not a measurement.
{"formula": "ZnSc4Se2S", "space_group": "P2/m", "property": "plasma frequency and Fermi velocity", "method": {"name": "r²SCAN", "program": "The DFT code and BoltzTraP2 26.3.1", "known_error": "In our tests on 28 metals, its plasma frequencies missed the measured ones by 13% in the median and were mostly too high, most of all in the magnets Fe and FeSn, at 1.7 and 2.6 times the measured."}, "notes": ["BoltzTraP2 interpolated the bands from 932 irreducible k-points. The sums over the Fermi surface are at 300 K, without spin–orbit coupling. The plasma frequency is Drude's, unscreened. All electrons are taken to have one mean free path λ, which isn't calculated. Correlations that make electrons heavier are left out."], "structure": {"cell": {"a": 6.684, "b": 3.731, "c": 6.676, "beta": 108.49}, "sites": [["Zn", "1a", 0, 0, 0], ["Sc", "2m", 0.2322, 0, 0.7469], ["Sc", "2n", 0.2413, 0.5, 0.2479], ["Se", "1e", 0.5, 0.5, 0], ["Se", "1g", 0.5, 0, 0.5], ["S", "1f", 0, 0.5, 0.5]], "relaxed_in": "r²SCAN", "starting_structure": "a calculated one from the Alexandria database"}, "values": {"plasma_frequency_eV": 2.78, "rms_fermi_velocity_1e5_m_per_s": 4.12, "resistivity_times_mean_free_path_1e-16_ohm_m2": 27.5, "lowest_plasma_frequency_eV": 2.47, "highest_plasma_frequency_eV": 2.97, "resistivity_times_mean_free_path_along_best_axis_1e-16_ohm_m2": 24.5, "resistivity_times_mean_free_path_along_worst_axis_1e-16_ohm_m2": 33.1}, "ground_state": {"method": "r²SCAN", "program": "dft", "energy_above_hull_meV_per_atom": 73, "magnetic_order": "none"}, "notes_on_the_results": {"notes": ["The plasma frequency is 2.97 eV at 7° from the normal to the bc plane, 2.87 at 7° from c and 2.47 along b, with a root mean square of 2.78. On their own k-mesh, these sums have 0.34 states per eV and atom at the Fermi level.", "The resistivity times λ is 24.5 × 10⁻¹⁶ Ω m² at 13° from the normal to the bc plane, 26.2 at 13° from c and 33.1 along b, with a harmonic mean of 27.5."]}, "run_times": {"this_property": ["r²SCAN single point with band energies, 5 runs (8 atoms, 294 k-points): from 10 s (bands at 125 k-points) to 17 s (bands at 932 k-points) on 16 vCPUs (AMD EPYC), summing to 62 s.", "BoltzTraP2, band interpolation and Boltzmann transport, 3 runs (8 atoms, 4 bands): from 3 s (125 irreducible k-points) to 5 s (932 irreducible k-points) on 4 vCPUs (AMD EPYC), summing to 11 s.", "Together these used 17 vCPU-minutes."]}}